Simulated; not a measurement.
{"formula": "Li2YPuTe4", "space_group": "P2/m", "property": "band gap", "method": {"name": "HSE06, without phonons or spin–orbit coupling", "program": "dft", "known_error": "We have no test on such magnets, and in our tests on four magnetic dioxides of actinides HSE06 missed the measured gap by 0.3 eV on average."}, "notes": ["Whether the gap is direct is judged in the zone of the magnetic cell, which is twice as large as the crystal's primitive cell and folds its bands.", "Spin–orbit coupling, which is left out, splits a partly filled f shell, and may change this gap markedly.", "The remaining notes are on the crystal's structure and ground state.", "A partly filled 5f shell has several states in r²SCAN, and a calculation can end in one that is up to 0.1 eV per atom above the lowest, with another gap and another ranking of the magnetic orders.", "r²SCAN+rVV10 can choose the wrong magnetic order, or give one to a crystal that really has none."], "caution": "The crystal's structure or ground state is in some doubt; see the notes after the results.", "values": {"band_gap_eV": 1.51, "gap_type": "indirect, but nearly direct", "least_direct_gap_eV": 1.52, "band_gap_with_spin_orbit_eV": null}, "structure": {"cell": {"a": 7.447, "b": 4.392, "c": 7.564, "beta": 110.03}, "sites": [["Li", "1a", 0, 0, 0], ["Li", "1f", 0, 0.5, 0.5], ["Y", "1e", 0.5, 0.5, 0], ["Pu", "1g", 0.5, 0, 0.5], ["Te", "2m", 0.2441, 0, 0.7518], ["Te", "2n", 0.2419, 0.5, 0.2423]], "relaxed_in": "r²SCAN+rVV10", "starting_structure": "a calculated one from the Alexandria database"}, "ground_state": {"method": "r²SCAN+rVV10", "program": "dft", "energy_above_hull_meV_per_atom": 5, "band_gap_eV": 0.68, "band_gap_with_spin_orbit_eV": 0.58, "magnetic_order": "antiferromagnetic"}, "notes_on_the_results": {"notes": ["HSE06 with spin–orbit coupling isn't set up here for magnets. The change that the coupling makes in r²SCAN+rVV10 would leave a gap of 1.41 eV, but what it does to this partly filled shell there needn't hold in HSE06.", "The remaining notes are on the crystal's structure and ground state.", "The ground state's moments on plutonium are the spins alone, without the orbital moments that spin–orbit coupling brings. The real moments on plutonium, and their order, may be quite different, or they may vanish."]}, "run_times": {"this_property": ["HSE06 single point with band energies (16 atoms, 3×3×3 k-mesh, bands at 7 k-points, spin-polarised): 15 min on 16 vCPUs (Intel Xeon).", "HSE06 single point with band energies (16 atoms, 3×3×3 k-mesh, bands at 7 k-points, spin-polarised): 8.2 min on 32 vCPUs (Intel Xeon).", "PBEsol+U single point, 2 runs (16 atoms, 6 k-points, spin-polarised): 14 to 24 s each on 4 vCPUs (Intel Xeon).", "PBEsol+U search for the lowest filling of the orbitals (16 atoms, 6 k-points, spin-polarised, light settings): 65 s on 4 vCPUs (Intel Xeon).", "Together these used 8.5 vCPU-hours."]}}